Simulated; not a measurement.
{"formula": "Ba5Er2Al2ZrO13", "space_group": "P6_3/mmc", "property": "effective masses", "method": {"name": "r²SCAN without spin–orbit coupling or phonons, as the bare bands' conductivity masses, averaged over each edge's carriers at 300 K", "program": "Our DFT code and BoltzTraP2 26.3.1"}, "notes": ["A carrier's mass is the harmonic mean over directions.", "The distance to the next band is the least at one k-point, among the states within 0.1 eV of the edge.", "Real 4f levels, which are left out, can lie within the gap, and then take the place of a band edge.", "The remaining notes are on the crystal's structure and ground state.", "Er is calculated as trivalent, with its 4f electrons held in the core, so their moment and levels are left out. Its PAW file is pslibrary's, regenerated with an added f projector that was set by agreement with VASP.", "The gap in r²SCAN is usually too narrow, but the 4f levels that are left out, above all Pr's and Tb's, can really lie inside a wide gap, and make the real one narrower still."], "caution": "Some of these results are doubtful; see the notes after them.", "structure": {"cell": {"a": 5.951, "c": 24.916}, "sites": [["Ba", "2c", "1/3", "2/3", 0.25], ["Ba", "4e", 0, 0, 0.1374], ["Ba", "4f", "1/3", "2/3", 0.5417], ["Er", "4f", "1/3", "2/3", 0.1037], ["Al", "4f", "1/3", "2/3", 0.6808], ["Zr", "2a", 0, 0, 0], ["O", "2d", "1/3", "2/3", 0.75], ["O", "12k", 0.1627, 0.3254, 0.0503], ["O", "12k", 0.4949, 0.9898, 0.658]], "relaxed_in": "r²SCAN", "starting_structure": "a measured one from the Crystallography Open Database"}, "values": {"electron_mass_mₑ": 1.0, "electron_masses_by_direction_mₑ": {"in the ab plane": 0.78, "along c": 2.3}, "electron_density_of_states_mass_mₑ": 0.98, "effective_density_of_conduction_states_at_300_K_per_cm3": 2.5e+19, "conduction_bottom_at": "Γ", "distance_to_the_next_conduction_band_eV": 0.0, "hole_mass_mₑ": 3.1, "hole_masses_by_direction_mₑ": {"in the ab plane": 2.3, "along c": 12}, "hole_density_of_states_mass_mₑ": 3.6, "effective_density_of_valence_states_at_300_K_per_cm3": 1.7e+20, "valence_top_at": "Γ", "distance_to_the_next_valence_band_eV": 0.0}, "ground_state": {"method": "r²SCAN", "program": "our DFT code", "energy_above_hull_meV_per_atom": 10, "magnetic_order_without_4f_moments": "none"}, "notes_on_the_results": {"notes": ["Two bands meet at the valence top, to within 5 meV."], "on_the_method": {"known_error": "We have no test on bands as narrow as its holes', whose masses depend strongly on the functional, and whose real carriers often hop as small polarons."}}, "run_times": {"this_property": ["Our DFT code, r²SCAN single point with band energies, 5 runs (46 atoms, 16 k-points): from 16 s (bands at 16 k-points) to 1.9 min (bands at 320 k-points) on 16 vCPUs (AMD EPYC), summing to 4.9 min.", "BoltzTraP2, band interpolation and Boltzmann transport (46 atoms, 21 bands, 93 irreducible k-points): 4 s on 4 vCPUs (AMD EPYC).", "Together these used 79 vCPU-minutes."]}}